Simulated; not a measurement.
{"stack_from_the_bottom_up": "Ru(0001) | Ti-terminated C49 TiSi2(010)", "subject": "The electrical resistance and the adhesion of a clean, sharp join of two conductors, as at the floor of a via in a chip's wiring.", "series": ["Sharp joins with Ru(0001) (what changes is the other conductor, and with it the match of the lattices)", "Sharp joins with Ti-terminated C49 TiSi2(010) (what changes is the other conductor, and with it the match of the lattices)"], "method": {"structure": "Plane-wave PAW r²SCAN in our DFT code, at 0 K, with a smooth cutoff centred on 450 eV and no spin–orbit coupling. The slab has 120 atoms and 76 Å², with vacuum beyond it and a dipole correction. Its crystals share one plane lattice, at which each bulk was relaxed along the normal. Each lead's outer planes keep that bulk's spacing, and the upper ones move as one block. The rest was relaxed with 10 k-points in the plane and 0.2 eV of Gaussian smearing, with spin. The candidate forms were ranked without spin, and only the lowest few were tried with it.", "search": "The learned potentials PET-MAD-XS and PET-MAD proposed forms, in 360 relaxations and short anneals. Those varied each crystal's translation and twin, and the number of each lead's atoms at its face (by whole formula units), which come from or go to its bulk. 2 of 2 independent searches ended within 0.01 J/m² of PET-MAD's lowest. r²SCAN relaxed 3 forms, and the lowest that kept both leads' crystals whole is given, whose start PET-MAD had put 0.05 J/m² over its own. The faces, their terminations and orientation, and the repeat were chosen, and not searched. The interfaces were kept sharp, so mixing and reaction weren't tried.", "resistance": "Landauer transmission at zero bias between two semi-infinite perfect crystals, from plane-wave PAW DFT in our DFT code, in r²SCAN, PBEsol and LAK (the meta-GGA of Lebeda, Aschebrock and Kümmel), all on one structure. The junction's potential comes from a slab of 288 atoms, with about 15 Å or more of each crystal, k-points that span 38 Å or more, a Gaussian smearing of 0.1 eV and no search for lower electronic states. Each crystal's potential comes from a bulk run of its own. The plane waves fade out smoothly around 450 eV in r²SCAN, 360 eV in PBEsol and 570 eV in LAK. The conductance per area, G, is averaged over the electrons' energies at 300 K, with the atoms at rest, and is summed over 62 inequivalent k-points in r²SCAN, on a fixed mesh of 12×10. With G₁ and G₂ the perfect crystals' ballistic conductances, the specific resistance is 1/G − (1/G₁ + 1/G₂)/2, a formula that takes the arriving electrons' directions to be randomised. 1 fΩ m² is 10⁻¹⁵ Ω m².", "adhesion": "The work of adhesion parts two materials. A bare lead is left with a perfect, pure face, for which any atoms come from or go to its bulk. Each half keeps the stack's plane lattice, and was shaken and relaxed by r²SCAN, with no search for reconstructions. The energies are single points with 22 k-points and 0.15 eV of smearing, extrapolated to none, each with a search for lower electronic states, which tries other magnetic orders in r²SCAN only. PBEsol and RPBE use r²SCAN's structures, scaled evenly to their own mean volume of the two leads."}, "checks_and_errors": {"resistance": "This method missed its lab check. On sharp joins of 27 pairs of elemental metals, the main method differed from the resistances measured in cold, mostly sputtered multilayers by a factor of 1.8 on average, with 16 too high, and several off by over threefold. A magnet counted by a quarter of the sum of its two spins' resistances. Without the 4 pairs that mix most in those samples the mean factor was 1.6. Where two pairs' measurements differ by over 75%, it ordered them rightly 83% of the time. Through a layer of h-BN it was many orders of magnitude under the one measurement, whose transferred sheet may not have been in clean contact. We found no usable measurement for a conducting liner, a residue or a compound's join. As a second code, SIESTA with TBtrans repeated 88 of our smaller junctions in PBEsol, on the same structures and by the same formula. Of those, 53 had a liner or residue, and 81 were drawn at random. It gave no result on 2 more. It hadn't finished 2 more. Our DFT code's whole resistance differed from SIESTA's by a median 1.9%, and by at most 17%.", "adhesion": "Works of adhesion missed our lab check, on 12 similar pairs, nearly all with Cu. Clean cells at 0 K differed from the measurements, most of which were made hot, by 99% of their size on average (10 too high).", "our_tests_of_these_stacks": "In 12 stacks, longer leads with refined k-points moved the resistance by under 4%, but by 9% through graphene. In eight, denser k-points moved the work by under 1%. Relaxing 4 Å more of each lead moved the work by up to 3%, and the resistance by up to 4% in six joins and by 5, 9 and 21% through three crystalline films. In 12 joins drawn at random, a search of twice the effort from another seed found a form over 0.01 J/m² lower once, by 0.02 J/m². Another orientation can change both values far more. ", "limits": "A real join is often rough, mixed or contaminated. A small repeat has no widely spaced misfit dislocations, and fixes the crystals' orientation and strain."}, "layers_in_r²SCAN": {"lower Ru": {"crystal": "hcp", "surface_cells": 12, "principal_strains_in_the_plane_percent": [1.5, -1.8], "strain_along_the_normal_percent": 0.1}, "upper TiSi2": {"crystal": "C49", "axes_of_its_indices_A": [3.5, 13.5, 3.6], "surface_cells": 6, "principal_strains_in_the_plane_percent": [1.8, -1.4], "strain_along_the_normal_percent": -0.1, "least_angle_between_its_closest_rows_and_those_of_the_crystal_below_deg": 14}, "atoms_added_to_the_lower_and_the_upper_lead's_perfect_face": [0, 0]}, "resistance": {"by_method": {"r²SCAN": {"specific_resistance_fOhm_m2": 7.02, "conductance_per_fOhm_m2": 0.1039, "perfect_crystal's_ballistic_conductance_per_fOhm_m2": {"lower Ru": 1.69, "upper TiSi2": 0.217}, "percent_of_channels_reflected": {"lower Ru": 93.8, "upper TiSi2": 52.1}, "percent_that_must_reflect_for_want_of_a_channel_at_the_same_wavevector_of_this_cell": {"lower Ru": 87.0, "upper TiSi2": 0.0}, "change_in_the_resistance_on_every_other_k_point_percent": -4.3}, "PBEsol": {"specific_resistance_fOhm_m2": 6.57, "conductance_per_fOhm_m2": 0.1103, "perfect_crystal's_ballistic_conductance_per_fOhm_m2": {"lower Ru": 1.68, "upper TiSi2": 0.228}, "percent_of_channels_reflected": {"lower Ru": 93.4, "upper TiSi2": 51.6}, "percent_that_must_reflect_for_want_of_a_channel_at_the_same_wavevector_of_this_cell": {"lower Ru": 86.0, "upper TiSi2": 0.0}, "change_in_the_resistance_on_every_other_k_point_percent": -5.0}, "LAK": {"specific_resistance_fOhm_m2": 7.27, "conductance_per_fOhm_m2": 0.1009, "perfect_crystal's_ballistic_conductance_per_fOhm_m2": {"lower Ru": 1.7, "upper TiSi2": 0.213}, "percent_of_channels_reflected": {"lower Ru": 94.0, "upper TiSi2": 52.6}, "percent_that_must_reflect_for_want_of_a_channel_at_the_same_wavevector_of_this_cell": {"lower Ru": 87.0, "upper TiSi2": 0.0}, "change_in_the_resistance_on_every_other_k_point_percent": -4.5}}, "range_across_methods_as_percent_of_their_mean": 10.0, "what_it_adds_to_a_via_of_10_by_10_nm_in_r²SCAN_ohm": 70.2, "specific_resistance_if_the_join_scattered_every_electron_at_random_from_r²SCAN's_leads_fOhm_m2": 2.6}, "adhesion": {"lower Ru | upper TiSi2": {"work_of_adhesion_J_m2": {"r²SCAN": 3.94, "PBEsol": 4.27, "RPBE": 3.35}, "work_functions_of_the_parted_faces_in_r²SCAN_eV": {"lower half": 4.97, "upper half": 3.36}}}, "other_low_forms": [{"r²SCAN_energy_over_the_given_form_J_m2": 0.006, "r²SCAN_specific_resistance_fOhm_m2": 7.11}], "with_copper_for_comparison": {"Cu(111) | Ru(0001)": {"specific_resistance_fOhm_m2": {"r²SCAN": 1.05, "PBEsol": 1.06, "LAK": 1.04}, "work_of_adhesion_J_m2": {"r²SCAN": 3.33, "PBEsol": 3.56, "RPBE": 2.57}}, "Cu(111) | Ti-terminated C49 TiSi2(010)": {"specific_resistance_fOhm_m2": {"r²SCAN": 9.33, "PBEsol": 9.14, "LAK": 9.45}, "work_of_adhesion_J_m2": {"r²SCAN": 2.54, "PBEsol": 2.82, "RPBE": 1.97}}}, "bonds_and_charges_in_r²SCAN": {"lower Ru | upper TiSi2": {"spacing_of_the_two_first_layers_A": 2.13, "their_ranges_of_heights_A": [0.42, 0.1], "pairs_of_the_two_materials": {"Ru-Si": {"shortest_A": 2.47, "within_3.07_A": {"per_nm2": 17.2, "mean_A": 2.65}}, "Ru-Ti": {"shortest_A": 2.39, "within_3.48_A": {"per_nm2": 29.1, "mean_A": 2.82}}}, "atoms_at_the_interface": {"lower Ru": {"Ru": {"atoms": 12, "mean_bader_charge_e": -0.25, "mean_hirshfeld_moment_muB": 0.0}}, "upper TiSi2": {"Ti": {"atoms": 6, "mean_bader_charge_e": 1.29, "mean_hirshfeld_moment_muB": -0.01}, "Si": {"atoms": 3, "mean_bader_charge_e": -0.54, "mean_hirshfeld_moment_muB": 0.0}}}}, "the leads' deeper relaxed planes": {"lower Ru": {"Ru": {"atoms": 24, "mean_bader_charge_e": 0.01, "mean_hirshfeld_moment_muB": 0.0}}, "upper TiSi2": {"Si": {"atoms": 18, "mean_bader_charge_e": -0.63, "mean_hirshfeld_moment_muB": 0.0}, "Ti": {"atoms": 6, "mean_bader_charge_e": 1.28, "mean_hirshfeld_moment_muB": 0.0}}}, "net_bader_charge_e_per_nm2": {"lower Ru": -3.7, "upper TiSi2": 3.7}}, "notes": ["r²SCAN found moments of up to 1.2 μB in the stack and 1.2 μB in the upper half, counting the slab's far faces.", "PBEsol found moments of up to 0.3 μB in the stack and 0.5 μB in the upper half, counting the slab's far faces.", "RPBE found moments of up to 0.9 μB in the stack and 0.9 μB in the upper half, counting the slab's far faces."], "structure": {"about": "The relaxed slab. Its first 24 atoms and its next 24 are perfect crystal, which the lower and the upper lead continue.", "cell_A": [[8.0082, 0.0, 0.0], [2.892, 9.4565, 0.0], [0.0, 0.0, 34.0]], "atoms_A": [["Ru", -0.004, 0.004, 8.633], ["Ru", 6.725, 2.368, 8.633], ["Ru", 5.446, 4.732, 8.633], ["Ru", 4.167, 7.097, 8.633], ["Ru", 2.665, 0.004, 8.633], ["Ru", 1.386, 2.368, 8.633], ["Ru", 8.115, 4.732, 8.633], ["Ru", 6.836, 7.097, 8.633], ["Ru", 5.334, 0.004, 8.633], ["Ru", 4.055, 2.368, 8.633], ["Ru", 2.776, 4.732, 8.633], ["Ru", 9.506, 7.097, 8.633], ["Ru", 4.212, 8.664, 6.5], ["Ru", 8.05, 1.572, 6.5], ["Ru", 6.771, 3.936, 6.5], ["Ru", 5.492, 6.3, 6.5], ["Ru", 6.882, 8.664, 6.5], ["Ru", 2.711, 1.572, 6.5], ["Ru", 1.432, 3.936, 6.5], ["Ru", 8.161, 6.3, 6.5], ["Ru", 9.551, 8.664, 6.5], ["Ru", 5.38, 1.572, 6.5], ["Ru", 4.101, 3.936, 6.5], ["Ru", 2.822, 6.3, 6.5], ["Ti", 7.259, 8.182, 23.829], ["Ti", 2.662, 1.878, 23.829], ["Ti", 8.964, 5.03, 23.829], ["Ti", 7.518, 0.302, 23.829], ["Ti", 5.813, 3.454, 23.829], ["Ti", 4.108, 6.606, 23.829], ["Si", 6.536, 5.818, 24.437], ["Si", 4.831, 8.97, 24.437], ["Si", 8.241, 2.666, 24.437], ["Si", 9.687, 7.394, 24.437], ["Si", 5.09, 1.09, 24.437], ["Si", 3.385, 4.242, 24.437], ["Si", 5.683, 7.394, 26.008], ["Si", 1.086, 1.09, 26.008], ["Si", 7.389, 4.242, 26.008], ["Si", 8.835, 8.97, 26.008], ["Si", 4.237, 2.666, 26.008], ["Si", 2.532, 5.818, 26.008], ["Ti", 4.96, 5.03, 26.616], ["Ti", 3.255, 8.182, 26.616], ["Ti", 6.666, 1.878, 26.616], ["Ti", 8.112, 6.606, 26.616], ["Ti", 3.514, 0.302, 26.616], ["Ti", 1.809, 3.454, 26.616], ["Ru", 4.259, 8.675, 15.053], ["Ru", 8.028, 1.555, 14.966], ["Ru", 6.703, 3.879, 15.015], ["Ru", 5.482, 6.275, 14.941], ["Ru", 6.902, 8.661, 14.985], ["Ru", 2.717, 1.529, 15.017], ["Ru", 1.443, 3.876, 15.21], ["Ru", 8.191, 6.377, 15.343], ["Ru", 9.617, 8.643, 14.93], ["Ru", 5.395, 1.541, 15.039], ["Ru", 4.09, 3.996, 15.002], ["Ru", 2.841, 6.347, 14.919], ["Ru", 0.02, 0.015, 12.857], ["Ru", 6.717, 2.372, 12.86], ["Ru", 5.452, 4.72, 12.846], ["Ru", 4.184, 7.108, 12.844], ["Ru", 2.685, 0.012, 12.905], ["Ru", 1.398, 2.384, 12.935], ["Ru", 8.116, 4.731, 12.99], ["Ru", 6.862, 7.087, 12.906], ["Ru", 5.356, -0.004, 12.88], ["Ru", 4.06, 2.375, 12.898], ["Ru", 2.745, 4.726, 12.913], ["Ru", 9.487, 7.076, 12.886], ["Ru", 4.224, 8.671, 10.763], ["Ru", 8.057, 1.581, 10.766], ["Ru", 6.783, 3.942, 10.76], ["Ru", 5.497, 6.301, 10.756], ["Ru", 6.891, 8.665, 10.763], ["Ru", 2.712, 1.578, 10.764], ["Ru", 1.424, 3.94, 10.775], ["Ru", 8.16, 6.285, 10.772], ["Ru", 9.555, 8.659, 10.753], ["Ru", 5.376, 1.569, 10.764], ["Ru", 4.089, 3.932, 10.766], ["Ru", 2.819, 6.296, 10.755], ["Ti", 8.711, 8.97, 17.161], ["Ti", 4.191, 2.673, 17.179], ["Ti", 2.448, 5.698, 17.181], ["Ti", 1.103, 1.124, 17.184], ["Ti", 7.544, 4.318, 17.204], ["Ti", 5.765, 7.405, 17.172], ["Si", 8.133, 6.627, 17.803], ["Si", 3.461, 0.332, 17.162], ["Si", 1.815, 3.426, 17.773], ["Si", 3.197, 8.142, 17.232], ["Si", 6.666, 1.929, 17.162], ["Si", 5.023, 5.023, 17.105], ["Si", 7.207, 8.27, 19.207], ["Si", 2.699, 1.788, 19.213], ["Si", 8.979, 5.03, 19.346], ["Si", 7.494, 0.31, 19.003], ["Si", 5.831, 3.471, 19.021], ["Si", 4.108, 6.576, 18.992], ["Ti", 6.538, 5.832, 19.858], ["Ti", 4.786, 8.94, 19.84], ["Ti", 8.246, 2.65, 19.86], ["Ti", 9.689, 7.416, 19.854], ["Ti", 5.113, 1.12, 19.845], ["Ti", 3.4, 4.222, 19.854], ["Si", 5.672, 7.396, 21.805], ["Si", 1.081, 1.081, 21.805], ["Si", 7.386, 4.241, 21.814], ["Si", 8.835, 8.978, 21.805], ["Si", 4.247, 2.665, 21.81], ["Si", 2.54, 5.818, 21.81], ["Si", 8.108, 6.615, 21.847], ["Si", 3.511, 0.301, 21.833], ["Si", 1.815, 3.445, 21.847], ["Si", 3.251, 8.18, 21.83], ["Si", 6.667, 1.879, 21.833], ["Si", 4.962, 5.031, 21.829]]}, "run_times": ["r²SCAN relaxation of a bulk crystal, in our DFT code (2 atoms): 7 s on 8 vCPUs (AMD EPYC).", "r²SCAN relaxation of a bulk crystal, in our DFT code (6 atoms): 19 s on 16 vCPUs (AMD EPYC).", "r²SCAN relaxation of the bulk crystals on their common plane lattice, in our DFT code (6 atoms): 55 s on 16 vCPUs (AMD EPYC).", "search for the stack's forms with the learned potentials PET-MAD-XS and PET-MAD, 2 runs (120 atoms): 463 to 483 s each on 16 vCPUs (AMD EPYC).", "r²SCAN relaxation of the stack, in our DFT code, 3 runs (120 atoms): 381 to 1,447 s each on 16 vCPUs (AMD EPYC).", "r²SCAN single point, in our DFT code, 2 runs (120 atoms): 115 to 116 s each on one H100.", "r²SCAN relaxation of the stack, in our DFT code, 2 runs (120 atoms): 25 to 28 s each on one H100.", "r²SCAN single point, in our DFT code, 2 runs (120 atoms): 1,271 to 3,290 s each on 32 vCPUs (Intel Xeon).", "r²SCAN relaxation of one of the parted halves, in our DFT code, 3 runs (60 atoms): 110 to 176 s each on 16 vCPUs (AMD EPYC, AMD EPYC 9755, Intel Xeon).", "r²SCAN single point, in our DFT code, 3 runs (60 atoms): 1,319 to 1,755 s each on 16 vCPUs (AMD EPYC 9755, Intel Xeon 6975P-C).", "PBEsol relaxation of a bulk crystal, in our DFT code (2 atoms): 10 s on 8 vCPUs (AMD EPYC).", "PBEsol relaxation of a bulk crystal, in our DFT code (6 atoms): 54 s on 16 vCPUs (Intel Xeon).", "PBEsol single point, in our DFT code, 2 runs (60 atoms): 190 to 621 s each on 16 vCPUs (AMD EPYC, Intel Xeon 6975P-C).", "RPBE relaxation of a bulk crystal, in our DFT code (2 atoms): 7 s on 8 vCPUs (AMD EPYC).", "RPBE relaxation of a bulk crystal, in our DFT code (6 atoms): 84 s on 16 vCPUs (Intel Xeon).", "RPBE single point, in our DFT code, 2 runs (60 atoms): 261 to 298 s each on 16 vCPUs (AMD EPYC, Intel Xeon 6975P-C).", "PBEsol single point, in our DFT code (120 atoms): 403 s on 32 vCPUs (AMD EPYC).", "RPBE single point, in our DFT code (120 atoms): 419 s on 32 vCPUs (Intel Xeon).", "r²SCAN transmission in our DFT code, 2 runs (288 atoms): 2,473 to 3,277 s each on 32 vCPUs (Intel Xeon).", "PBEsol transmission in our DFT code (288 atoms): 1,760 s on 32 vCPUs (AMD EPYC).", "LAK transmission in our DFT code, in which at least one calculation stopped for want of memory (288 atoms): 1,792 s on 32 vCPUs (AMD EPYC 9755).", "LAK transmission in our DFT code (288 atoms): 4,724 s on 32 vCPUs (Intel Xeon)."]}